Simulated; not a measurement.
{"formula": "Cs2CoF4", "space_group": "I4/mmm", "property": "relaxed structure and formation energy", "method": {"name": "r²SCAN+U (U = 2.3 eV on Co)", "program": "dft", "known_error": "On oxides and halides with a U in our tests, it missed measured formation enthalpies by 0.03 eV per atom and volumes by 1% on average. Its competing phases and elements may have used any of our builds. Put on one zero, their energies agreed within 0.13 meV per atom in nine of ten, but about one magnetic run in fifty ended in another state."}, "notes": ["A learned potential took the relaxation's first steps, and DFT finished it. No distortion of lower symmetry was looked for, except any that an order of spins or orbitals brings, so the crystal may be unstable against one.", "The hull is built from a list of measured and predicted phases of these elements, in the same method. Most of those were relaxed by a learned potential and then loosely by DFT, which in a few left the potential's cell as it was.", "The energies of the metals with a U, and of O₂, F₂ and Cl₂, each have a shift that is fitted to measured formation enthalpies.", "In our tests on fluorides of Cr and Co, the method favoured the metal's higher valence by about 0.2 eV per metal atom, which bears on the energy above the hull.", "A label such as F1 counts that element's sites, in the structure's order.", "The formation energy is relative to bcc Cs, Co's fitted energy and F₂'s fitted energy.", "Our list of phases has no other structure of this formula, so none was compared.", "Its gap is called direct or indirect in the zone of the magnetic cell, which is twice as large as the crystal's primitive cell and folds its bands.", "In our tests on five chlorides and bromides, the gap in r²SCAN with a U was up to 1.5 eV too narrow. We have tested no fluoride, whose gap may be several eV too narrow.", "r²SCAN+U can choose the wrong magnetic order, or give one to a crystal that really has none."], "caution": "Some of these results are doubtful; see the notes after them.", "structure": {"cell": {"a": 4.255, "c": 14.591}, "sites": [["Cs", "4e", 0, 0, 0.3524], ["Co", "2a", 0, 0, 0], ["F", "4c", 0, 0.5, 0], ["F", "4e", 0, 0, 0.1374]], "relaxed_in": "r²SCAN+U (U = 2.3 eV on Co)", "before_relaxation": {"source": "a calculated one from the Alexandria database", "space_group": "I4/mmm", "cell": {"a": 4.33, "c": 14.762}, "sites": [["Cs", "4e", 0, 0, 0.3538], ["Co", "2a", 0, 0, 0], ["F", "4c", 0, 0.5, 0], ["F", "4e", 0, 0, 0.137]]}}, "values": {"formation_energy_eV_per_atom": -2.742, "energy_above_hull_meV_per_atom": 0, "band_gap_eV": 3.87, "gap_is_direct": false, "least_direct_gap_eV": 3.89, "density_g_per_cm3": 5.04, "volume_Å3_per_atom": 18.87, "magnetic_order": "antiferromagnetic", "kind_of_order_is_decided_in_this_method": true, "net_moment_μB_per_formula_unit": 0.0, "dimensions_of_bonding": 3, "is_polar": false, "nearest_neighbours_Å": {"Co–F": 2.0, "Cs–F": 3.01}, "neighbours": {"Cs": "9 F (4 at 3.01, 4 at 3.03 and 1 at 3.14 Å)", "Co": "6 F (2 at 2.00 and 4 at 2.13 Å) [CoF₆ octahedron]", "F1": "2 Co at 2.13 Å (180° apart) and 4 Cs at 3.03 Å", "F2": "1 Co at 2.00 Å and 5 Cs (4 at 3.01 and 1 at 3.14 Å)"}, "shortest_distances_of_other_pairs_Å": {"Cs–Co": 3.7}, "lowest_mixture_of_other_formulas": [{"formula": "Cs7Co4F15", "space_group": "P2_1/c", "share_of_atoms": 0.929, "formation_energy_eV_per_atom": -2.726, "structure_is_from": "the Materials Project"}, {"formula": "CsF", "space_group": "Fm-3m", "share_of_atoms": 0.071, "formation_energy_eV_per_atom": -2.867, "structure_is_from": "the Materials Project"}], "energy_above_that_mixture_meV_per_atom": -6}, "notes_on_the_results": {"notes": ["Through its 6 F, Co shares corners with 4 Co (Co–F–Co 180°). That count leaves out Cs.", "Occupations of the d shells' natural orbitals, out of 1 for each spin, with U = 2.3 eV on Co: Co, majority 1.00 × 4, 0.99 and minority 1.00 × 2, 0.10, 0.07, 0.03.", "The electrons with a U may settle in several states, and this is the lowest that a search found in this cell. The orbitals with a U have less symmetry than the starting structure, and the atoms were free to follow."]}, "run_times": {"relaxation_and_ground_state": ["The learned potential PET-OMat, first guess at the structure, which DFT may not use (7 atoms): 9 s on 4 vCPUs (Intel Xeon).", "r²SCAN+U single point, 3 runs (7 atoms, 64 k-points, spin-polarised): 12 to 14 s each on 4 vCPUs (Intel Xeon), summing to 39 s.", "r²SCAN+U search for the lowest filling of the orbitals, 3 runs (spin-polarised, light settings): from 19 s (14 atoms, 12 k-points) to 1.8 min (7 atoms, 30 k-points) on 4 vCPUs (Intel Xeon), summing to 2.6 min.", "r²SCAN+U single point, 14 runs: from 5 s (7 atoms, 48 k-points, light settings) to 18 s (7 atoms, 72 k-points, spin-polarised) on 4 vCPUs (Intel Xeon), summing to 2.5 min.", "r²SCAN+U relaxation, 3 runs (7 atoms, spin-polarised): from 19 s (64 k-points, 6 steps) to 25 s (72 k-points, 5 steps) on 4 vCPUs (Intel Xeon), summing to 64 s.", "r²SCAN+U relaxation, 2 runs (spin-polarised): 10 s (14 atoms, 144 k-points, 4 steps) and 11 s (7 atoms, 288 k-points, 2 steps) on 16 vCPUs (AMD EPYC).", "r²SCAN+U single point with band energies, 2 runs (14 atoms, 144 k-points, spin-polarised): 17 s (bands at 37 k-points) and 25 s (bands at 104 k-points) on 16 vCPUs (Intel Xeon).", "Together these used 45 vCPU-minutes."]}}